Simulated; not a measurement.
{"formula": "Mo2OF8", "space_group": "C2/m", "property": "shifts of the vibrations at Γ with pressure", "method": {"name": "harmonic modes at Γ, from force constants by displacements in r²SCAN+U+rVV10, in cells with 2% less and more volume, with the shape and atoms relaxed, in the same magnetic order", "program": "The DFT code, with our own scripts for the modes and their slopes", "known_error": "We haven't tested a magnet's slopes against measurement, but in 14 insulators without moments, half of 62 measured slopes, all under 10 cm⁻¹ per GPa, were met within 0.4."}, "notes": ["A Grüneisen parameter is −d ln ν/d ln V, and a slope is that times the frequency over the bulk modulus, both at zero pressure and 0 K.", "A line whose frequency is imaginary or zero is given no shift.", "In our tests, two codes' Grüneisen parameters differed by up to 0.15 for lines above 170 cm⁻¹, and mostly by up to 0.4 for those from 90 to 150, and none under 90 was compared. For a line near 90 cm⁻¹ that pressure softens fast, they were −5.9 and −4.4.", "Polar modes are taken at their transverse frequencies.", "The cell's angles change too, so the axes' changes needn't add up to the volume's.", "A negative frequency is an imaginary one.", "Wavevectors q are in the reciprocal axes of the conventional cell.", "The remaining notes are on the crystal's structure and ground state.", "r²SCAN+U+rVV10 can choose the wrong magnetic order, or give one to a crystal that really has none.", "A U can give moments to a compound with one d electron that really has none, as it does the metal SrVO₃, and VO₂, whose ions really pair."], "caution": "Some of these results are doubtful; see the notes after them.", "structure": {"cell": {"a": 5.839, "b": 8.698, "c": 6.43, "beta": 88.72}, "sites": [["Mo", "4i", 0.1187, 0, 0.2627], ["O", "2a", 0, 0, 0], ["F", "4i", 0.191, 0, 0.5762], ["F", "4i", 0.4207, 0, 0.1902], ["F", "8j", 0.0885, 0.2108, 0.2928]], "relaxed_in": "r²SCAN+U+rVV10 (U = 2.7 eV on Mo)", "starting_structure": "a calculated one from the Alexandria database"}, "values": {"highest_mode_slope_cm-1_per_GPa": null, "highest_mode_gruneisen_parameter": null, "least_gruneisen_parameter_of_modes_from_50_cm-1": null, "modes": [{"frequency_cm-1": -165, "symmetry": "Au", "allowed_in": "infrared", "gruneisen_parameter": null, "slope_cm-1_per_GPa": null, "kinetic_energy_and_motion": "F 89%"}, {"frequency_cm-1": -143, "symmetry": "Bu", "allowed_in": "infrared", "gruneisen_parameter": null, "slope_cm-1_per_GPa": null, "kinetic_energy_and_motion": "F 95%"}, {"frequency_cm-1": -70, "symmetry": "Bu", "allowed_in": "infrared", "gruneisen_parameter": null, "slope_cm-1_per_GPa": null, "kinetic_energy_and_motion": "F 70%, Mo 16%"}, {"frequency_cm-1": 52, "symmetry": "Bg", "allowed_in": "Raman", "gruneisen_parameter": null, "slope_cm-1_per_GPa": null, "kinetic_energy_and_motion": "F 78%, Mo 22%"}, {"frequency_cm-1": 102, "symmetry": "Ag", "allowed_in": "Raman", "gruneisen_parameter": null, "slope_cm-1_per_GPa": null, "kinetic_energy_and_motion": "F 86%"}, {"frequency_cm-1": 104, "symmetry": "Au", "allowed_in": "infrared", "gruneisen_parameter": null, "slope_cm-1_per_GPa": null, "kinetic_energy_and_motion": "F 96%"}, {"frequency_cm-1": 128, "symmetry": "Au", "allowed_in": "infrared", "gruneisen_parameter": null, "slope_cm-1_per_GPa": null, "kinetic_energy_and_motion": "F 94%"}, {"frequency_cm-1": 130, "symmetry": "Bg", "allowed_in": "Raman", "gruneisen_parameter": null, "slope_cm-1_per_GPa": null, "kinetic_energy_and_motion": "F 67%, Mo 33%"}, {"frequency_cm-1": 155, "symmetry": "Bu", "allowed_in": "infrared", "gruneisen_parameter": null, "slope_cm-1_per_GPa": null, "kinetic_energy_and_motion": "F 73%, Mo 20%"}, {"frequency_cm-1": 171, "symmetry": "Bg", "allowed_in": "Raman", "gruneisen_parameter": null, "slope_cm-1_per_GPa": null, "kinetic_energy_and_motion": "F 92%"}, {"frequency_cm-1": 176, "symmetry": "Ag", "allowed_in": "Raman", "gruneisen_parameter": null, "slope_cm-1_per_GPa": null, "kinetic_energy_and_motion": "Mo 60%, F 40%"}, {"frequency_cm-1": 194, "symmetry": "Ag", "allowed_in": "Raman", "gruneisen_parameter": null, "slope_cm-1_per_GPa": null, "kinetic_energy_and_motion": "F 88%"}, {"frequency_cm-1": 200, "symmetry": "Ag", "allowed_in": "Raman", "gruneisen_parameter": null, "slope_cm-1_per_GPa": null, "kinetic_energy_and_motion": "F 95%"}, {"frequency_cm-1": 210, "symmetry": "Bg", "allowed_in": "Raman", "gruneisen_parameter": null, "slope_cm-1_per_GPa": null, "kinetic_energy_and_motion": "F 89%"}, {"frequency_cm-1": 234, "symmetry": "Bu", "allowed_in": "infrared", "gruneisen_parameter": null, "slope_cm-1_per_GPa": null, "kinetic_energy_and_motion": "F 52%, O 46%"}, {"frequency_cm-1": 294, "symmetry": "Bg", "allowed_in": "Raman", "gruneisen_parameter": null, "slope_cm-1_per_GPa": null, "kinetic_energy_and_motion": "F 100%"}, {"frequency_cm-1": 298, "symmetry": "Au", "allowed_in": "infrared", "gruneisen_parameter": null, "slope_cm-1_per_GPa": null, "kinetic_energy_and_motion": "F 91%"}, {"frequency_cm-1": 355, "symmetry": "Bu", "allowed_in": "infrared", "gruneisen_parameter": null, "slope_cm-1_per_GPa": null, "kinetic_energy_and_motion": "F 50%, O 32%, Mo 19%; stretches Mo–F"}, {"frequency_cm-1": 367, "symmetry": "Ag", "allowed_in": "Raman", "gruneisen_parameter": null, "slope_cm-1_per_GPa": null, "kinetic_energy_and_motion": "Mo 51%, F 49%; stretches Mo–F"}, {"frequency_cm-1": 386, "symmetry": "Ag", "allowed_in": "Raman", "gruneisen_parameter": null, "slope_cm-1_per_GPa": null, "kinetic_energy_and_motion": "F 74%, Mo 26%"}, {"frequency_cm-1": 404, "symmetry": "Au", "allowed_in": "infrared", "gruneisen_parameter": null, "slope_cm-1_per_GPa": null, "kinetic_energy_and_motion": "O 80%"}, {"frequency_cm-1": 437, "symmetry": "Bu", "allowed_in": "infrared", "gruneisen_parameter": null, "slope_cm-1_per_GPa": null, "kinetic_energy_and_motion": "F 68%, O 19%; stretches Mo–F"}, {"frequency_cm-1": 461, "symmetry": "Bu", "allowed_in": "infrared", "gruneisen_parameter": null, "slope_cm-1_per_GPa": null, "kinetic_energy_and_motion": "F 68%, O 31%; stretches Mo–O and Mo–F"}, {"frequency_cm-1": 479, "symmetry": "Ag", "allowed_in": "Raman", "gruneisen_parameter": null, "slope_cm-1_per_GPa": null, "kinetic_energy_and_motion": "F 86%; stretches Mo–F"}, {"frequency_cm-1": 517, "symmetry": "Bu", "allowed_in": "infrared", "gruneisen_parameter": null, "slope_cm-1_per_GPa": null, "kinetic_energy_and_motion": "F 65%, O 27%; stretches Mo–F"}, {"frequency_cm-1": 669, "symmetry": "Ag", "allowed_in": "Raman", "gruneisen_parameter": null, "slope_cm-1_per_GPa": null, "kinetic_energy_and_motion": "F 95%; stretches Mo–F"}, {"frequency_cm-1": 669, "symmetry": "Bg", "allowed_in": "Raman", "gruneisen_parameter": null, "slope_cm-1_per_GPa": null, "kinetic_energy_and_motion": "F 74%, Mo 26%; stretches Mo–F"}, {"frequency_cm-1": 679, "symmetry": "Au", "allowed_in": "infrared", "gruneisen_parameter": null, "slope_cm-1_per_GPa": null, "kinetic_energy_and_motion": "F 72%, Mo 27%; stretches Mo–F"}, {"frequency_cm-1": 715, "symmetry": "Bu", "allowed_in": "infrared", "gruneisen_parameter": null, "slope_cm-1_per_GPa": null, "kinetic_energy_and_motion": "F 76%; stretches Mo–F"}, {"frequency_cm-1": 743, "symmetry": "Ag", "allowed_in": "Raman", "gruneisen_parameter": null, "slope_cm-1_per_GPa": null, "kinetic_energy_and_motion": "F 86%; stretches Mo–F"}], "bulk_modulus_GPa": 15, "percent_change_of_axes_for_1_percent_of_volume": {"a": 0.68, "b": 0.35, "c": -0.04}}, "ground_state": {"method": "r²SCAN+U+rVV10", "program": "dft", "energy_above_hull_meV_per_atom": 76, "magnetic_order": "ferromagnetic", "kind_of_order_is_decided_in_this_method": false}, "notes_on_the_results": {"notes": ["An imaginary frequency means that in r²SCAN+U+rVV10 the crystal would distort along that vibration. Moving the atoms along the vibration at 165i cm⁻¹ would lower the space group to C2.", "No shift counts as a value, since the structure is unstable as calculated.", "Its harmonic spectrum, by frozen waves, has a mode of 181i cm⁻¹ at q = (1/2, 1/2, 0), so the crystal may distort at 0 K, and all of this is for the undistorted structure.", "The remaining notes are on the crystal's structure and ground state.", "The magnetic order is undecided, since the lowest states are too close to rank with confidence.", "A U works against bonds between atoms of Mo or W, and favours moments in their place. In this crystal, atoms of Mo or W have moments, and their polyhedra share edges or faces. Not all such neighbours really bond. But if these do, their moments, their couplings and the gap may be false, and a form with shorter bonds may be more stable. An oxide may also seem much more stable than it is: of 36 with such moments, the U lowered the energy above the hull in 28, and by over 100 meV per atom in 11.", "The gap in r²SCAN+U+rVV10 may be too narrow, but a U on Mo or W can also open a gap in a crystal that is really a metal."]}, "run_times": {"this_property": ["r²SCAN+U+rVV10 relaxation in a fixed cell, 9 runs (11 atoms, 240 k-points, spin-polarised): from 11 s (1 step) to 38 s (7 steps) on 16 vCPUs (AMD EPYC), summing to 3.7 min.", "r²SCAN+U+rVV10 finite-difference Γ-point phonons with their ground state, 3 runs (11 atoms, 144 k-points, spin-polarised): 2.7 to 5.8 min each on 16 vCPUs, summing to 12 min.", "Together these used 4.2 vCPU-hours."]}}